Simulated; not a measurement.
{"formula": "CsTlRuF6", "space_group": "Imm2", "property": "Mössbauer parameters", "of": {"nucleus": "99Ru"}, "method": {"name": "r²SCAN", "program": "dft", "known_error": "In our tests its isomer shifts missed 11 measured ones by 0.06 mm/s on average, of a range of 1.9."}, "notes": ["The parameters are for atoms at rest. Velocities are for the γ ray of 89.4 keV. The coupling is eQVzz, for the excited level's tabulated quadrupole moment Q of +231 mb (Stone, IAEA, INDC(NDS)-0833, 2021).", "The hyperfine field rests on the calculated magnetic order, leaves out its orbital and dipolar parts, which can be as large, and isn't given as a value. In our tests on two oxides, with parallel spins, it was 0.9 and 2.9 times the measured one.", "The isomer shift is against Ru metal, from the density at the nucleus by a straight line that is fitted to the measured shifts of 11 sites. Four of those are complex ions, which we calculated in salts of our own choice. We haven't compared this nucleus's calculated couplings with measured ones.", "Spin–orbit coupling is left out, which can move the gradients at and beside Tl. In our tests it moved some heavy elements' by next to nothing, and Bi's in Bi₂Se₃ by over half.", "The gradients are those of the magnetic state, whose order, uneven filling of the orbitals or slight distortion can give a site a gradient or an asymmetry that the structure's symmetry forbids.", "The gradient at Ru depends on how its open d shell is filled, which spin–orbit coupling, left out here, can change. In our tests on four salts of Fe with nearly degenerate d orbitals, the splittings were mostly 1.6 to 3 times too large.", "The remaining notes are on the crystal's structure and ground state.", "The magnetic orders were compared without spin–orbit coupling, which is strong on Ru, and can change which is lowest.", "r²SCAN can choose the wrong magnetic order, or give one to a crystal that really has none."], "caution": "The crystal's structure or ground state is in some doubt; see the notes after the results.", "structure": {"cell": {"a": 6.078, "b": 11.261, "c": 11.142}, "sites": [["Cs", "2a", 0, 0, 0], ["Cs", "2b", 0, 0.5, 0.1197], ["Tl", "4d", 0, 0.1712, 0.3501], ["Ru", "4d", 0, 0.2386, 0.7274], ["F", "4d", 0, 0.128, 0.6006], ["F", "4d", 0, 0.3451, 0.8589], ["F", "8e", 0.2335, 0.3283, 0.651], ["F", "8e", 0.236, 0.1486, 0.8062]], "relaxed_in": "r²SCAN", "starting_structure": "a calculated one from the Alexandria database"}, "values": {"sites": {"Ru": {"isomer_shift_mm_per_s": -0.32, "quadrupole_coupling_mm_per_s": 1.66, "Vzz_1e21_V_per_m2": 21.5, "asymmetry": 0.09, "Vzz_axis": "towards a neighbouring F", "contact_hyperfine_field_T": null}}}, "ground_state": {"method": "r²SCAN", "program": "dft", "energy_above_hull_meV_per_atom": 36, "magnetic_order": "antiferromagnetic", "kind_of_order_is_decided_in_this_method": false}, "notes_on_the_results": {"notes": ["At Ru the calculation gives a contact hyperfine field of size 42.2 T.", "By Löwdin's projections, Ru's d orbitals hold 5.88 electrons, and dxy + dx²−y² − (dxz + dyz)/2 − dz² is +0.71, with z along the axis of Vzz. These counts move charge from anions to cations, so they compare only between sites with like neighbours, and to about 0.03 electron. A positive imbalance makes Vzz more positive, but uneven p orbitals, which aren't counted, often outweigh it.", "The remaining notes are on the crystal's structure and ground state.", "The crystal's relaxation began in space group P312 with 9 atoms in the primitive cell, and didn't keep that symmetry.", "The magnetic order is undecided, since the lowest states are too close to rank with confidence.", "The pattern of the opposed spins is in doubt, since the order that was lowest in rougher runs seems to lack a change of structure by which the ground state gained.", "Without a U, the gap in r²SCAN of a compound with moments on an open d shell can be several times too narrow."]}, "run_times": {"this_property": ["r²SCAN single point with electric field gradients (36 atoms, 96 k-points, spin-polarised): 1.8 min on 16 vCPUs (AMD EPYC).", "r²SCAN single point (36 atoms, 96 k-points, spin-polarised): 2.2 min on 16 vCPUs (AMD EPYC).", "Together these used 63 vCPU-minutes."]}}